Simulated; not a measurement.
{"material": "Au(111) on S-ended Ti₂SC(0001) (211 MAX structure)", "family": "metal films on conducting carbides and nitrides", "design": {"metal": "Au(111)", "substrate": "Ti2SC(0001):S"}, "interface": "Au(111) on S-ended Ti₂SC(0001) (211 MAX structure)", "metal_structure": "fcc", "model": "A clean film on a clean face, at 0 K. It is strained to a common cell with at least six of its atoms to a layer, and never to a smaller one or a multiple of that, even where the two lattices match, so it usually meets the face at many different sites. The work of adhesion is the work to part them, or twice the metal's surface energy if that is less. The contact angle follows from it by the Young–Dupré equation.", "method": "r²SCAN+rVV10 with PAW at 450 eV, in the DFT code. The learned potential PET-MAD searched for the face's reconstruction and the film's placing, and DFT relaxed the lowest that it found, with the ceramic's lower half held and the film's outer layers rigid. There is no dipole correction. Each material's crystal and surface energy, and an insulator's band edges, were calculated once beforehand, and aren't among this design's timed runs.", "check_against_measurements": {"summary": "The work of adhesion was compared with published wetting, mostly read at second hand (Samsonov 1980, Xiao 1996, Nicholas 1998, Frage 2002, and others). Nearly all is of liquid drops, whose works were divided by 0.78, the median ratio of the liquids' measured tensions to the calculated surface energies. Only six pairs on these crystals were scored, too few for a verdict. Changes between Ag, Cu, Co and Ni on TiN were 0.89 J/m² off, against 1.68 for predicting none. The one change of substrate was 2.7 J/m² off, against a single doubtful angle for Co on ZrN, so the least change is supported only for a change of metal. On TiN and TiC, Ag, Cu, Co and Sn came out 0.5 to 1.2 J/m² too high. Pairs that reacted in the laboratory or were disputed were left out, though some are allowed here, such as Co on TiC. The angle was not scored, and the height is unchecked. Those six are all on the rock salt structure. Two that were found later, Cu on Mo₂C and Ag on Ti₂SnC, were missed by 0.1 and 0.2 J/m². The second was calculated to wet fully, so its value is just twice silver's surface energy. The other structures are unchecked, as are films of Sb, Bi and compounds.", "properties": {"work of adhesion": {"bar": "missed, with an error in a change of 1.30 J/m² where at most 0.45 was allowed, on 4 independent changes where 8 were needed", "least_change_taken_as_resolved": "1.5 J/m²"}}}, "known_limit": "The work to part is the strained film's, while the metal's surface energy is the unstrained one. The contact angle, the cap on the work of adhesion and any interface energy therefore mix the two, and may be biased where the strain changes the film's area by over 5%, as it does in this cell. The size of that bias wasn't calculated.", "warnings": ["This face's ending names its highest atoms, or an ionic crystal's highest cation, which needn't make up its whole outer plane."], "work_of_adhesion_J_per_m2": 1.07, "work_to_part_J_per_m2": 1.07, "work_to_part_before_sides_relax_J_per_m2": 1.13, "work_to_part_by_PET_MAD_J_per_m2": 0.24, "given_back_as_sides_relax_J_per_m2": {"film": 0.03, "ceramic": 0.04}, "contact_angle_degrees": 97, "metal_surface_energy_J_per_m2": 1.22, "ceramic_surface_energy_mean_of_both_faces_J_per_m2": 2.76, "first_layer_above_highest_ceramic_atom_angstrom": 2.57, "first_layer_to_nearest_ceramic_atom": {"Au–S": {"least_angstrom": 2.55, "mean_angstrom": 2.82, "film_atoms": 9, "film_atoms_near_the_least": 6, "near_means_within_angstrom": 0.35}, "Au–Ti": {"least_angstrom": 4.19, "mean_angstrom": 4.29, "film_atoms": 9, "film_atoms_near_the_least": 9, "near_means_within_angstrom": 0.35}, "Au–C": {"least_angstrom": 5.36, "mean_angstrom": 5.45, "film_atoms": 9, "film_atoms_near_the_least": 9, "near_means_within_angstrom": 0.35}}, "in_the_top_angstrom_of_a_cell_of_the_bare_face": "1 S", "area_angstrom2": 61.9, "film_principal_strains": [-0.028, -0.028], "angle_as_laid_between_film_shortest_in_plane_bond_and_face_shortest_repeat_degrees": 19.1, "k_mesh": [4, 4, 1], "crystals": ["Ti₂SC is indexed in P63/mmc, with a = 3.195 Å, c = 11.201 Å, as DFT relaxed it. It started from the Crystallography Open Database's entry 9008971, which PET-MAD relaxed first."], "structure_relaxed_by_PET_MAD": {"cell_angstrom": [[-1.598, 8.302, 0.0], [-7.989, 2.767, 0.0], [0.0, 0.0, 30.605]], "elements": ["S", "S", "S", "S", "S", "S", "S", "Ti", "Ti", "Ti", "Ti", "Ti", "Ti", "Ti", "C", "C", "C", "C", "C", "C", "C", "Ti", "Ti", "Ti", "Ti", "Ti", "Ti", "Ti", "S", "S", "S", "S", "S", "S", "S", "Ti", "Ti", "Ti", "Ti", "Ti", "Ti", "Ti", "C", "C", "C", "C", "C", "C", "C", "Ti", "Ti", "Ti", "Ti", "Ti", "Ti", "Ti", "Au", "Au", "Au", "Au", "Au", "Au", "Au", "Au", "Au", "Au", "Au", "Au", "Au", "Au", "Au", "Au", "Au", "Au", "Au", "Au", "Au", "Au", "Au", "Au", "Au", "Au", "Au", "Au", "Au", "Au", "Au", "Au", "Au", "Au", "Au", "Au"], "positions_angstrom": [[-1.613, 4.598, 14.936], [-6.377, 7.385, 14.922], [-7.989, 4.613, 14.93], [-4.794, 4.635, 14.936], [-7.989, 10.129, 14.924], [-3.209, 1.854, 14.924], [-3.172, 7.374, 14.935], [-3.2, 3.689, 13.404], [-7.985, 6.455, 13.415], [-1.596, 0.925, 13.416], [-6.392, 3.689, 13.418], [-1.592, 6.453, 13.403], [-6.389, 9.224, 13.405], [-4.789, 6.463, 13.404], [-7.985, 8.299, 12.161], [-4.788, 8.305, 12.161], [-6.388, 5.534, 12.166], [-3.193, 5.535, 12.164], [-4.794, 2.769, 12.162], [-1.595, 2.768, 12.166], [-1.596, 8.303, 12.166], [-1.596, 4.613, 11.068], [-6.39, 7.381, 11.065], [-7.987, 4.614, 11.069], [-4.793, 4.614, 11.068], [-7.987, 10.15, 11.066], [-3.193, 1.847, 11.066], [-3.193, 7.382, 11.068], [-3.195, 3.69, 9.363], [-7.989, 6.457, 9.363], [-1.598, 0.922, 9.363], [-6.391, 3.69, 9.363], [-1.598, 6.457, 9.363], [-6.391, 9.224, 9.363], [-4.793, 6.457, 9.363], [-1.598, 4.612, 7.686], [-6.391, 7.38, 7.686], [-7.988, 4.612, 7.686], [-4.793, 4.612, 7.686], [-7.988, 10.147, 7.686], [-3.195, 1.845, 7.686], [-3.195, 7.38, 7.686], [-7.989, 8.302, 6.503], [-4.793, 8.302, 6.503], [-6.391, 5.535, 6.503], [-3.195, 5.535, 6.503], [-4.793, 2.768, 6.503], [-1.598, 2.768, 6.503], [-0.0, 0.0, 6.503], [-3.196, 3.69, 5.5], [-7.989, 6.458, 5.5], [-1.598, 0.923, 5.5], [-6.391, 3.69, 5.5], [-1.598, 6.458, 5.5], [-6.391, 9.225, 5.5], [-4.794, 6.458, 5.5], [-8.498, 11.7, 17.79], [-5.778, 10.766, 17.734], [-11.136, 12.649, 17.788], [-7.95, 8.982, 17.737], [-5.316, 7.997, 17.755], [-10.665, 9.89, 17.577], [-8.997, 14.468, 17.785], [-6.352, 13.491, 17.58], [-11.625, 15.428, 17.563], [-9.534, 12.942, 20.28], [-6.86, 12.02, 20.212], [-12.194, 13.883, 20.226], [-9.019, 10.166, 20.231], [-6.339, 9.252, 20.254], [-11.666, 11.086, 20.22], [-10.075, 15.717, 20.211], [-7.389, 14.773, 20.234], [-12.729, 16.63, 20.057], [-10.591, 14.168, 22.738], [-7.928, 13.246, 22.738], [-5.266, 12.323, 22.738], [-10.059, 11.401, 22.738], [-7.396, 10.478, 22.738], [-4.733, 9.556, 22.738], [-9.526, 8.634, 22.738], [-6.863, 7.711, 22.738], [-4.2, 6.789, 22.738], [-8.461, 11.708, 25.105], [-5.798, 10.786, 25.105], [-11.124, 12.631, 25.105], [-7.928, 8.941, 25.105], [-5.266, 8.019, 25.105], [-10.591, 9.864, 25.105], [-8.994, 14.476, 25.105], [-6.331, 13.553, 25.105], [-11.656, 15.398, 25.105]]}, "structure_relaxed_by_DFT": {"cell_angstrom": [[-1.598, 8.302, 0.0], [-7.989, 2.767, 0.0], [0.0, 0.0, 30.605]], "elements": ["S", "S", "S", "S", "S", "S", "S", "Ti", "Ti", "Ti", "Ti", "Ti", "Ti", "Ti", "C", "C", "C", "C", "C", "C", "C", "Ti", "Ti", "Ti", "Ti", "Ti", "Ti", "Ti", "S", "S", "S", "S", "S", "S", "S", "Ti", "Ti", "Ti", "Ti", "Ti", "Ti", "Ti", "C", "C", "C", "C", "C", "C", "C", "Ti", "Ti", "Ti", "Ti", "Ti", "Ti", "Ti", "Au", "Au", "Au", "Au", "Au", "Au", "Au", "Au", "Au", "Au", "Au", "Au", "Au", "Au", "Au", "Au", "Au", "Au", "Au", "Au", "Au", "Au", "Au", "Au", "Au", "Au", "Au", "Au", "Au", "Au", "Au", "Au", "Au", "Au", "Au", "Au"], "positions_angstrom": [[-1.611, 4.595, 14.892], [-6.368, 7.388, 14.899], [-7.992, 4.613, 14.905], [-4.794, 4.635, 14.896], [-7.991, 10.12, 14.901], [-3.226, 1.862, 14.902], [-3.174, 7.373, 14.898], [-3.198, 3.688, 13.36], [-7.986, 6.455, 13.372], [-1.596, 0.925, 13.376], [-6.394, 3.689, 13.375], [-1.594, 6.456, 13.362], [-6.391, 9.224, 13.359], [-4.793, 6.46, 13.361], [-7.987, 8.298, 12.158], [-4.791, 8.305, 12.16], [-6.391, 5.533, 12.164], [-3.195, 5.535, 12.156], [-4.798, 2.768, 12.159], [-1.597, 2.766, 12.164], [-1.598, 8.303, 12.166], [-1.597, 4.61, 11.064], [-6.391, 7.378, 11.061], [-7.989, 4.612, 11.067], [-4.794, 4.612, 11.064], [-7.99, 10.148, 11.062], [-3.195, 1.844, 11.062], [-3.194, 7.38, 11.065], [-3.195, 3.69, 9.363], [-7.989, 6.457, 9.363], [-1.598, 0.922, 9.363], [-6.391, 3.69, 9.363], [-1.598, 6.457, 9.363], [-6.391, 9.224, 9.363], [-4.793, 6.457, 9.363], [-1.598, 4.612, 7.686], [-6.391, 7.38, 7.686], [-7.988, 4.612, 7.686], [-4.793, 4.612, 7.686], [-7.988, 10.147, 7.686], [-3.195, 1.845, 7.686], [-3.195, 7.38, 7.686], [-7.989, 8.302, 6.503], [-4.793, 8.302, 6.503], [-6.391, 5.535, 6.503], [-3.195, 5.535, 6.503], [-4.793, 2.768, 6.503], [-1.598, 2.768, 6.503], [0.0, 0.0, 6.503], [-3.196, 3.69, 5.5], [-7.989, 6.458, 5.5], [-1.598, 0.923, 5.5], [-6.391, 3.69, 5.5], [-1.598, 6.458, 5.5], [-6.391, 9.225, 5.5], [-4.794, 6.458, 5.5], [-8.437, 11.635, 17.522], [-5.706, 10.686, 17.464], [-11.07, 12.586, 17.524], [-7.9, 8.933, 17.491], [-5.278, 7.926, 17.503], [-10.622, 9.832, 17.399], [-8.945, 14.406, 17.523], [-6.298, 13.42, 17.4], [-11.572, 15.373, 17.426], [-9.519, 12.923, 19.97], [-6.848, 11.994, 19.915], [-12.178, 13.868, 19.917], [-9.015, 10.151, 19.931], [-6.329, 9.239, 19.943], [-11.665, 11.08, 19.925], [-10.054, 15.7, 19.922], [-7.379, 14.753, 19.939], [-12.722, 16.616, 19.84], [-10.628, 14.208, 22.372], [-7.966, 13.285, 22.372], [-5.303, 12.363, 22.372], [-10.096, 11.44, 22.372], [-7.433, 10.518, 22.372], [-4.77, 9.595, 22.372], [-9.563, 8.673, 22.372], [-6.9, 7.75, 22.372], [-4.238, 6.828, 22.372], [-8.498, 11.748, 24.739], [-5.835, 10.825, 24.739], [-11.161, 12.67, 24.739], [-7.966, 8.98, 24.739], [-5.303, 8.058, 24.739], [-10.628, 9.903, 24.739], [-9.031, 14.515, 24.739], [-6.368, 13.593, 24.739], [-11.694, 15.438, 24.739]]}, "run_times": ["search of a film's placings with PET-MAD (92 atoms): 57 s on 16 vCPUs (AMD EPYC).", "r²SCAN+rVV10 relaxation of a slab, 5 runs (36 to 92 atoms): 28 to 958 s each on 16 vCPUs (AMD EPYC, Intel Xeon)."]}